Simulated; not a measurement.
{"step": "Al(CH3)3Cl* → Al(CH3)3* + Cl*", "face": "Al₃Sc(111)", "about": "Part of a network of reactions for the thermal atomic layer deposition of Al3Sc on itself. The slab was cut from the crystal at rev-vdW-DF2's lattice (a = 4.094 Å), and is 7.3 Å thick, with its lowest 50% of atoms held and Al and Sc outermost. In rev-vdW-DF2 it had the lowest surface energy of 9 endings of 5 low-index faces that aren't polar, each in its smallest cell, at chemical potentials midway between those of the film's equilibria with its two neighbouring solids. In rev-vdW-DF2's tests of this slab with Cl, CO and an adatom, a finer k-mesh than the energies' moved an energy of adsorption by up to 0.03 eV (2.3%), a wider cell (where the site was the same) by 0.04 eV (2.8%), and more held layers by 0.11 eV (7.6%), where the percentages are of those energies' mean size.", "method": "Plane-wave PAW DFT in our DFT code. rev-vdW-DF2 made the structures and vibrations, from starts that learned potentials proposed, and r²SCAN+rVV10, optB88-vdW and RPBE are single points on those structures. optB88-vdW is close kin to rev-vdW-DF2, so their agreement shows little, and RPBE has no dispersion, so it binds large fragments too weakly. A star marks what is adsorbed. Each fragment is alone in its cell on a clean face, where a film that grows is crowded and rough. Energies are electronic, with no zero-point energy unless they say so. The slab is Al48Sc16, with its lowest 32 atoms held, in a cell of 1.16 nm² by 27.5 Å, with a dipole correction. Its k-mesh is 2×2 shifted for structures and 3×3 shifted for energies, which are extrapolated from a Gaussian smearing of 0.2 eV. Each energy had a search for lower electronic states. rev-vdW-DF2's also tested for a magnet, and the other methods have spin only where it found one. Wavenumbers are with the slab held still, so by the reduced mass the stretch of a bond to one of its atoms is too low, by up to about half where that atom is much the lighter. Reactants and products are each at their lowest found, and apart, from runs that aren't among those timed here. For a metal complex that any cycle doses, a whole silane, H2, O2, O3 and N2O, that is only among the forms in which it lands from the gas. Atoms count as bonded within 1.22 times the sum of their covalent radii plus 0.1 Å, and hollows of different stacking aren't told apart.", "search": "The learned potential PET-MAD began 18 scans and 40 guesses with the bonds half made, and refined the lowest, which it also tried at 24 other places. Another learned potential climbed from 32 copies of the lowest tops. DFT tried 4 of the lowest paths, and a lower one may exist. Moves between sites and conformers are taken to be faster than the step. One calculator jumped between all these structures, which is the likely cause of any warning on its trajectory's energy.", "known_errors": ["Against 15 barriers of small molecules on Ru, Rh, Ir and NiAl, derived from measurements (three are those of functionals that match molecular beams, one of them RPBE), the mean absolute error was 0.41 eV (46% of the mean size) in rev-vdW-DF2, 0.50 (55%) in r²SCAN+rVV10, 0.35 (39%) in optB88-vdW and 0.16 (18%) in RPBE. On average rev-vdW-DF2 put the 7 from the gas 0.56 eV (77%) too low, the 5 splittings on the surface 0.29 eV (31%) too low and the 3 recombinations 0.28 eV (22%) too high. In rev-vdW-DF2, 29 differences between them of over 0.2 eV (0.87 on average) were 58% off, and 86% had the right sign. So rev-vdW-DF2 missed our pass mark (0.2 eV and 25%, with differences under 50% off and 85% right in sign). RPBE met it. Trends between faces are barely tested. No measured case had a halogen, a precursor or a large ligand, or was on Mo or a silicide.", "In all 26 whole reactions that were checked against tabulated enthalpies (of metal halides, carbonyls and RuO₄), all four methods put the way from the gaseous precursor to the film too far uphill, by a mean 1.6 to 1.9 eV a molecule (47% to 57% of the mean size). Their spread doesn't show this error, and how it's shared among the steps is unknown.", "A random 162 steps were searched again on PET-MAD alone, about three times as hard and from another seed. In rev-vdW-DF2 its top was over 0.1 eV lower (about 14% of a typical barrier) in 24, and that much higher in 11. Only 10 of the lower ones were converged saddles that lead to the products, and those were at most 0.5 eV lower.", "As a test of the program alone, VASP made r²SCAN+rVV10 single points on the same structures for 1099 steps of smaller fragments without spin. Its barriers differed from our DFT code's by a mean 0.004 eV (0.6% of their mean size), and by at most 0.03."], "outcome": "On the lowest proposed path DFT couldn't converge this step's saddle, so the barrier is only an estimate, which may be too high or too low. The top is no stationary point: DFT relaxed it with its reacting coordinates held where PET-MAD's path was highest, and with springs on any other bond within the adsorbate that was about to part. Its distances from the slab were held too, as a first relaxation slid away from that point or was otherwise unsound. ", "reaction_energy_eV": {"rev-vdW-DF2": -0.41, "r²SCAN+rVV10": -0.45, "optB88-vdW": -0.36, "RPBE": -0.27, "range": "0.18 eV, 48% of their mean size (0.09 eV without RPBE)", "signs": "agree"}, "in_rev-vdW-DF2": {"apart": {"Al(CH3)3Cl*": "Cl to 1 Al and 1 Sc", "Al(CH3)3*": "Al to 2 Al and 1 Sc; C to 1 Sc; H to 1 Sc", "Cl*": "Cl to 1 Al and 1 Sc"}, "at_the_top": {"bonds_to_the_slab_Å": {"C6–Sc(s)": [2.69], "Cl14–Al(s)": [2.57], "Cl14–Sc(s)": [2.62]}, "own_bonds_Å": {"Al1–C2": 1.97, "Al1–C6": 2.0, "Al1–C10": 1.98, "Al1–Cl14": 2.83}, "bader_charge_e": -0.92, "bader_charges_e": {"Al1": 2.24, "C2": -0.71, "C6": -0.75, "C10": -0.72, "Cl14": -0.84}, "work_function_eV": {"clean": 4.43, "with_it": 4.44}, "d_band_centre_of_the_bonded_atoms_when_clean_eV": 1.95, "largest_move_of_a_slab_atom_Å": 0.21, "wavenumbers_cm-1": "55i 28 45 72 81 91 101 113 141 150 164 166 208 225 350 487 499 570 582 587 640 676 711 722 1102 1175 1182 1394 1395 1399 1404 1405 1445 2778 2855 2908 2920 2941 2977 2984 2998 3011"}}, "run_times": ["a search for a fragment's poses with the learned potential PET-MAD (78 atoms): 803 s on 16 vCPUs (AMD EPYC).", "a search for a step's saddles with the learned potential PET-MAD (78 atoms): 1,020 s on 16 vCPUs (AMD EPYC).", "rev-vdW-DF2 search for a saddle and its ends in our DFT code, with the learned potential PET-MAD choosing the steps, 3 runs (78 atoms): 172 to 2,806 s each on 16 vCPUs (AMD EPYC, Intel Xeon).", "rev-vdW-DF2 relaxation of a slab in our DFT code (64 atoms): 17 s on 16 vCPUs (AMD EPYC).", "rev-vdW-DF2 single point on a slab in our DFT code, with a search for lower electronic states, 3 runs (64 to 78 atoms): 16 to 181 s each on 16 vCPUs (AMD EPYC).", "r²SCAN+rVV10 single point on a slab in our DFT code, with a search for lower electronic states, 2 runs (64 to 78 atoms): 87 to 110 s each on 16 vCPUs (AMD EPYC).", "optB88-vdW single point on a slab in our DFT code, with a search for lower electronic states, 2 runs (64 to 78 atoms): 23 to 57 s each on 16 vCPUs (AMD EPYC).", "RPBE single point on a slab in our DFT code, with a search for lower electronic states, 2 runs (64 to 78 atoms): 19 to 38 s each on 16 vCPUs (AMD EPYC).", "searches for saddles and their ends with a learned potential, and not DFT (78 atoms): 22 s on one shared H100.", "rev-vdW-DF2 relaxation of a held top in our DFT code, with the learned potential PET-MAD choosing the steps (78 atoms): 70 s on 16 vCPUs (AMD EPYC).", "rev-vdW-DF2 force constants of an adsorbate by finite differences in our DFT code, 3 runs (78 atoms): 373 to 434 s each on 16 vCPUs (AMD EPYC)."]}